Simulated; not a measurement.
{"reaction": "B(OtBu)3 + HF → BF(OtBu)2 + tBuOH", "what": "Exchange of OtBu in tris(tert-butoxy)borane with HF, in the gas", "ligands": {"OtBu": "tert-butoxo"}, "about": "Each species is calculated as one uncharged molecule in vacuum, in its lowest form found, whatever its form in a real solid, liquid or vapour. Molecules are chosen to fill series, and some have never been made.", "series": ["Exchange of OtBu in M(OtBu)3 with HF, in the gas", "Exchange of X in BX3 with HF, in the gas", "Exchange of OtBu in B(OtBu)3 with a co-reactant, in the gas"], "method": {"program": "The DFT code, in Gaussian basis sets, with all electrons and scalar relativity (X2C).", "structures": "Shapes, conformers and spins were searched with the learned potential OrbMol-v2. The lowest few of each spin were then relaxed in PBE0-D3(BJ), which also gave the harmonic vibrations. That used x2c-TZVPPall on C and H, and the energies' basis on other atoms.", "energies": "Single points on those structures, each with a search for lower electronic states, in x2c-TZVPPall (quadruple zeta from K on) with added diffuse functions, and with no counterpoise correction. Open shells are unrestricted, and so is a singlet where that lowers it. Each species has the spin that is lowest in ωB97M-V, which is the main method. ωB97M(2) is a double hybrid.", "CCSD(T)": "On restricted Hartree–Fock orbitals, in x2c-TZVPPall, plus MP2's change on going to x2c-QZVPPall with added diffuse functions. Hf to Hg instead have cc-pwCVTZ-PP and cc-pwCVQZ-PP, with core potentials. The valence is correlated, with any shells just under it, and the rest is frozen. It isn't extrapolated to a complete basis.", "thermal_terms": "An ideal gas at 1 bar, of rigid rotors with PBE0-D3(BJ)'s unscaled harmonic vibrations. The entropy of modes under about 100 cm⁻¹ is damped by Grimme's formula. Only one conformer counts, so entropies and free energies of floppy molecules are rough. All the methods share these terms, and the spin–orbit shift.", "charges_and_bond_orders": "Intrinsic charges and spin populations come from the DFT code's own form of intrinsic atomic orbitals, and bond orders are Wiberg–Mayer indices in similar orbitals.", "spin_orbit_coupling": "Only degenerate radicals' first-order lowering is counted, from their PBE0 orbitals, or for a free atom from the DFT code's built-in PBE atom."}, "check_against_measurements": "This reaction counts as unchecked, as the check had too few cases like it. On 30 measured exchange enthalpies (nearly all the mean, per ligand, of replacing all of a centre's halides, methyls or hydrides with HF or water), ωB97M-V is off by a mean of 5 kJ/mol (11%), and passes the marks that were set beforehand.", "check_of_the_search": "Of 139 random reactions that were searched again, with 2.5 times the effort and other random starts, 0 of 263 species and 2 of 32 saddles came out over 4 kJ/mol lower. The largest fall in a barrier was 41 kJ/mol (13%). The reaction enthalpies moved by a mean of 0.1 kJ/mol (0.04%). That leaves out 1 whose repeat hadn't ended.", "products_less_reactants": {"enthalpy_at_298_K_kJ_per_mol": {"ωB97M-V": -18.2, "PBE0-D3(BJ)": -20.0, "r²SCAN-D4": -24.2, "ωB97M(2)": -18.0, "CCSD(T)": -15.8}, "agreement": "The 5 values agree on its sign. They span 8 kJ/mol, or 46% of ωB97M-V's.", "its_parts_kJ_per_mol": {"ωB97M-V electronic energy": -20.4, "spin–orbit shift": 0.0, "PBE0-D3(BJ) zero-point energy": 6.1, "heating to 298 K": -4.0}, "PBE0-D3(BJ)_entropy_at_298_K_J_per_mol_K": 56, "ωB97M-V_Gibbs_energy_at_1_bar_kJ_per_mol": {"298 K": -35, "500 K": -48, "700 K": -61}, "D3(BJ)_dispersion's_part_of_PBE0's_value_kJ_per_mol": 15.7}, "barrier": {"path": "One step, in the reactant's spin, in which one molecule of the co-reactant binds to the centre, and passes a hydrogen to the leaving ligand's donor atom. No other mechanism was searched, and one may be faster. Any complex of the two reactants isn't calculated here. Where a Lewis acid meets a base such as NH3 or H2O, the barrier from their complex can be higher by 100 kJ/mol or more.", "search": "It's the lowest found in 48 tries with the learned potential OrbMol-v2, refined in PBE0-D3(BJ). Only the potential's own saddle, which lies close by, was followed downhill to both sides.", "check_against_measurements": "This kind of step is unchecked, as the check had no such case. A check on 9 measured activation energies (of β-hydride elimination from alkyls of B, Al and Ga, and of the decay of SiH4, Si2H6 and GeH4) missed its marks, as only 5 gave a saddle in PBE0. With ωB97M-V added for such saddles, 9 of the same cases give one, and ωB97M-V is off by a mean of 10 kJ/mol (6.3%), and most on Si2H6, whose saddle lies under its products. Its changes between like molecules are 83% off, and too few are clear for a verdict.", "from_the_separate_reactants_to_the_saddle_without_tunnelling": {"enthalpy_at_298_K_kJ_per_mol": {"ωB97M-V": 62.7, "PBE0-D3(BJ)": 64.0, "r²SCAN-D4": 53.9, "ωB97M(2)": 69.9, "CCSD(T)": 73.9}, "agreement": "The 5 values agree on its sign. They span 20 kJ/mol, or 32% of ωB97M-V's.", "its_parts_kJ_per_mol": {"ωB97M-V electronic energy": 67.7, "spin–orbit shift": 0.0, "PBE0-D3(BJ) zero-point energy": 0.5, "heating to 298 K": -5.5}, "PBE0-D3(BJ)_entropy_at_298_K_J_per_mol_K": -140, "ωB97M-V_Gibbs_energy_at_1_bar_kJ_per_mol": {"298 K": 104, "500 K": 133, "700 K": 162}, "D3(BJ)_dispersion's_part_of_PBE0's_value_kJ_per_mol": -9.3}, "saddle_in_PBE0-D3(BJ)": {"imaginary_wavenumber_cm⁻¹": 888, "breaking": [{"bond": "F–H", "length_Å": 1.225, "order": 0.3}, {"bond": "B–O", "length_Å": 1.522, "order": 0.71}], "forming": [{"bond": "O–H", "length_Å": 1.133, "order": 0.47}, {"bond": "B–F", "length_Å": 1.799, "order": 0.34}], "moving_hydrogen's_intrinsic_charge_e": 0.43, "centre's_intrinsic_charge_e": 0.68, "atoms_Å": "B 0.000 0.000 0.000; C 2.023 -1.682 -1.927; C 0.543 -1.454 -2.177; C -0.113 -2.703 -2.735; C 0.296 -0.261 -3.078; O -0.143 -1.209 -0.912; H 2.481 -0.796 -1.494; H 2.518 -1.918 -2.870; H 2.174 -2.523 -1.247; H 0.337 -2.965 -3.694; H -1.181 -2.543 -2.886; H 0.020 -3.546 -2.055; H -0.774 -0.091 -3.206; H 0.732 -0.452 -4.060; H 0.750 0.637 -2.662; C -3.082 0.077 -0.888; C -2.482 0.135 0.510; C -2.567 -1.222 1.192; C -3.209 1.178 1.345; O -1.139 0.614 0.428; H -2.579 -0.677 -1.493; H -4.142 -0.177 -0.836; H -2.983 1.046 -1.381; H -2.121 -2.006 0.581; H -2.053 -1.202 2.152; H -3.615 -1.478 1.359; H -4.266 0.927 1.443; H -2.770 1.233 2.342; H -3.126 2.160 0.878; C 0.680 3.084 -0.068; C 1.514 1.923 0.452; C 1.355 1.760 1.956; C 2.978 2.128 0.099; O 1.140 0.718 -0.227; H 1.010 4.020 0.388; H -0.373 2.934 0.163; H 0.791 3.173 -1.151; H 1.731 2.647 2.468; H 0.307 1.624 2.223; H 1.915 0.891 2.302; H 3.100 2.206 -0.983; H 3.360 3.043 0.556; H 3.574 1.286 0.455; F 0.427 -1.301 1.167; H 0.217 -1.717 0.034"}}, "rates": {"method": "Transition-state theory for this one path, with no tunnelling or recrossing, for a free precursor molecule in 100 Pa of the co-reactant. It's capped where the step or its reverse would outrun the collisions of hard spheres 5 Å across. Where the two bind by over about 90 kJ/mol, most of the precursor can be held as their complex, and reacts more slowly than this. It's the forward rate alone, in the high-pressure limit, so a small molecule at a reactor's pressure can be far slower, and a surface far faster. The rates aren't checked against measurements, and an error of 10 kJ/mol changes one 8-fold at 300 °C. The methods share their entropies, whose error can be tenfold too, and isn't in the spread.", "200 °C": {"log10_of_the_rate_per_s": {"ωB97M-V": -4.3, "PBE0-D3(BJ)": -4.5, "r²SCAN-D4": -3.3, "ωB97M(2)": -5.1, "CCSD(T)": -5.5}, "spread_across_methods_in_powers_of_ten": 2.2, "in_ωB97M-V": {"set_by": "the saddle", "ΔH_kJ_per_mol": 62, "log10_of_the_prefactor_of_exp(−ΔH/RT)_per_s": 2.5}}, "300 °C": {"log10_of_the_rate_per_s": {"ωB97M-V": -3.1, "PBE0-D3(BJ)": -3.2, "r²SCAN-D4": -2.2, "ωB97M(2)": -3.7, "CCSD(T)": -4.1}, "spread_across_methods_in_powers_of_ten": 1.8, "in_ωB97M-V": {"set_by": "the saddle", "ΔH_kJ_per_mol": 62, "log10_of_the_prefactor_of_exp(−ΔH/RT)_per_s": 2.6}}, "400 °C": {"log10_of_the_rate_per_s": {"ωB97M-V": -2.2, "PBE0-D3(BJ)": -2.3, "r²SCAN-D4": -1.5, "ωB97M(2)": -2.7, "CCSD(T)": -3.0}, "spread_across_methods_in_powers_of_ten": 1.6, "in_ωB97M-V": {"set_by": "the saddle", "ΔH_kJ_per_mol": 62, "log10_of_the_prefactor_of_exp(−ΔH/RT)_per_s": 2.6}}}, "species": [{"species": "B(OtBu)3", "name": "tris(tert-butoxy)borane", "formula": "C12H27BO3", "spin": "singlet", "starts_relaxed": {"by the learned potential": 48, "by DFT, until clearly higher": 1}, "in_PBE0-D3(BJ)": {"bonds_to_the_centre": [{"ligand": "OtBu", "count": 3, "distances_Å": {"B–O": 1.365}, "bond_order": 1.08, "relaxed_force_constant_N_per_m": 587, "ligand's_intrinsic_charge_e": -0.21}], "angles_degrees": {"O–B–O": [120]}, "centre's_charge_e": {"intrinsic": 0.64, "Bader": 2.38}, "dipole_moment_D": 0.0, "highest_filled_level_eV": -7.86, "orbital_gap_eV": 7.63, "zero_point_energy_kJ_per_mol": 1010.4, "entropy_at_298_K_J_per_mol_K": 583, "strongest_harmonic_infrared_bands_[cm⁻¹,km/mol]": [[1221, 542], [1387, 538], [1403, 502], [1421, 510], [3138, 151]], "atoms_Å": "B 0.000 0.000 0.000; C 1.931 -2.171 -1.028; C 0.700 -1.649 -1.754; C -0.065 -2.803 -2.381; C 1.075 -0.631 -2.819; O -0.218 -1.071 -0.818; H 2.489 -1.354 -0.574; H 2.585 -2.695 -1.729; H 1.636 -2.874 -0.247; H 0.552 -3.318 -3.119; H -0.965 -2.436 -2.876; H -0.362 -3.521 -1.615; H 0.176 -0.245 -3.302; H 1.699 -1.099 -3.583; H 1.625 0.202 -2.383; C -3.066 -0.025 -0.317; C -2.299 -0.126 0.993; C -2.209 -1.566 1.473; C -2.962 0.738 2.054; O -0.986 0.428 0.841; H -2.602 -0.639 -1.086; H -4.095 -0.360 -0.175; H -3.088 1.011 -0.659; H -1.736 -2.196 0.721; H -1.626 -1.619 2.394; H -3.208 -1.956 1.678; H -3.980 0.396 2.247; H -2.397 0.692 2.986; H -3.000 1.778 1.726; C 0.707 2.966 0.453; C 1.600 1.773 0.763; C 1.563 1.424 2.243; C 3.027 2.063 0.330; O 1.204 0.642 -0.023; H 1.068 3.851 0.981; H -0.319 2.771 0.759; H 0.722 3.177 -0.618; H 1.954 2.254 2.834; H 0.545 1.214 2.567; H 2.183 0.546 2.436; H 3.062 2.285 -0.738; H 3.429 2.919 0.875; H 3.665 1.199 0.523"}}, {"species": "HF", "name": "hydrogen fluoride", "formula": "HF", "smiles": "F", "spin": "singlet"}, {"species": "BF(OtBu)2", "name": "bis(tert-butoxy)fluoroborane", "formula": "C8H18BFO2", "spin": "singlet", "starts_relaxed": {"by the learned potential": 32, "by DFT, until clearly higher": 1}, "in_PBE0-D3(BJ)": {"bonds_to_the_centre": [{"ligand": "F", "count": 1, "distances_Å": {"B–F": 1.342}, "bond_order": 0.9, "relaxed_force_constant_N_per_m": 595, "ligand's_intrinsic_charge_e": -0.38}, {"ligand": "OtBu", "count": 2, "distances_Å": {"B–O": 1.348}, "bond_order": 1.14, "relaxed_force_constant_N_per_m": 650, "ligand's_intrinsic_charge_e": -0.19}], "angles_degrees": {"F–B–O": [115, 121], "O–B–O": [123]}, "centre's_charge_e": {"intrinsic": 0.77, "Bader": 2.41}, "dipole_moment_D": 2.17, "highest_filled_level_eV": -8.19, "orbital_gap_eV": 7.93, "zero_point_energy_kJ_per_mol": 685.1, "entropy_at_298_K_J_per_mol_K": 489, "strongest_harmonic_infrared_bands_[cm⁻¹,km/mol]": [[1217, 279], [1383, 400], [1463, 721], [3056, 93], [3140, 112]], "atoms_Å": "B 0.000 0.000 0.000; F -0.414 -0.179 -1.264; C -0.482 -0.369 3.002; C -0.707 0.910 2.209; C 0.454 1.877 2.377; C -2.008 1.569 2.630; O -0.889 0.598 0.818; H -0.434 -0.143 4.069; H 0.449 -0.851 2.708; H -1.308 -1.063 2.836; H 1.394 1.415 2.078; H 0.536 2.185 3.421; H 0.291 2.769 1.770; H -1.972 1.848 3.684; H -2.845 0.887 2.477; H -2.186 2.468 2.037; C 2.639 -0.125 -1.549; C 2.229 -1.043 -0.408; C 3.399 -1.269 0.533; C 1.701 -2.373 -0.923; O 1.229 -0.400 0.403; H 3.462 -0.571 -2.110; H 1.810 0.045 -2.235; H 2.975 0.836 -1.157; H 3.757 -0.318 0.930; H 4.222 -1.758 0.010; H 3.097 -1.900 1.370; H 2.489 -2.904 -1.460; H 1.376 -2.997 -0.090; H 0.862 -2.228 -1.603"}}, {"species": "tBuOH", "name": "tert-butanol", "formula": "C4H10O", "smiles": "CC(C)(C)O", "spin": "singlet"}], "run_times": ["search over shapes, conformers and spins, with the learned potential OrbMol-v2, 4 runs (2 to 43 atoms): 10 to 226 s each on 4 vCPUs (AMD EPYC).", "PBE0-D3(BJ) relaxations and vibrations, in the DFT code, 2 runs (30 to 43 atoms): 129 to 307 s each on 16 vCPUs (AMD EPYC).", "single points in four functionals, with PBE0's charges and bond orders, in the DFT code, 3 runs (30 to 45 atoms): 117 to 442 s each on 16 vCPUs (AMD EPYC).", "PBE0-D3(BJ) relaxations and vibrations, in the DFT code, 2 runs (2 to 15 atoms): 4 to 30 s each on 4 vCPUs (AMD EPYC).", "single points in four functionals, with PBE0's charges and bond orders, in the DFT code, 2 runs (2 to 15 atoms): 9 to 38 s each on 4 vCPUs (AMD EPYC).", "CCSD(T) in a triple-zeta basis, and MP2 in a quadruple-zeta one, in the DFT code, 3 runs (30 to 45 atoms): 46 to 182 s each on one H200.", "CCSD(T) in a triple-zeta basis, and MP2 in a quadruple-zeta one, in the DFT code (2 atoms): 3 s on 4 vCPUs (AMD EPYC).", "CCSD(T) in a triple-zeta basis, and MP2 in a quadruple-zeta one, in the DFT code (15 atoms): 28 s on 16 vCPUs (AMD EPYC).", "search for the saddle point, with the learned potential OrbMol-v2 (45 atoms): 1,933 s on 4 vCPUs (AMD EPYC).", "PBE0-D3(BJ) saddle search and vibrations, in the DFT code (45 atoms): 436 s on 16 vCPUs (AMD EPYC)."]}